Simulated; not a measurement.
{"formula": "TiIrSn", "space_group": "F-43m", "property": "magnetic moments under pressure", "method": {"name": "r²SCAN, from cells of slightly less and more volume with the shape and atoms relaxed, at 0 K", "program": "dft", "known_error": "In our tests of r²SCAN on three strongly magnetic metals, the net moment's fall with pressure was within 12% of the measured one in two of them, but three times too small in YFe₂, and in 29 crystals whose d ln m/d ln V was 1 or more, another meta-GGA found no magnetic order in half, and typically differed by a factor of two in the rest."}, "notes": ["The values leave out spin–orbit coupling.", "The remaining notes are on the crystal's structure and ground state.", "The crystal lies 59 meV per atom above another structure of this formula, one built by analogy with a form of TiRhSn, in space group Cm.", "r²SCAN can give a metal moments that are too large, or that the real one lacks, and can choose the wrong order."], "caution": "The crystal's structure or ground state is in some doubt; see the notes after the results.", "structure": {"cell": {"a": 6.172}, "sites": [["Ti", "4a", 0, 0, 0], ["Ir", "4c", 0.25, 0.25, 0.25], ["Sn", "4b", 0.5, 0.5, 0.5]], "relaxed_in": "r²SCAN", "starting_structure": "a calculated one from the Materials Project"}, "values": {"log_moment_slope_with_log_volume": 0.92, "hydrostatic_bulk_modulus_GPa": 157}, "ground_state": {"method": "r²SCAN", "program": "dft", "energy_above_hull_meV_per_atom": 59, "magnetic_order": "ferromagnetic"}, "notes_on_the_results": {"notes": ["With 2% less and more volume (steps of 0.02 in ln V), and the shape and atoms relaxed, in the same magnetic order, the pressure changes by +3.28 and −2.99 GPa, which is a bulk modulus of 157 GPa.", "The integral of the spin density's size, which is 0.35 μB per atom, changes by −1.88% when squeezed and by +1.81% when stretched, so d ln m/d ln V is 0.92. The net moment changes by −0.011 and +0.009 μB per formula unit.", "The remaining notes are on the crystal's structure and ground state.", "Spin–orbit coupling takes the ground state's density of states at the Fermi level from 0.86 to 1.04 per eV per atom. So large a change may come from a sharp peak, and is then unreliable."]}, "run_times": {"this_property": ["r²SCAN relaxation in a fixed cell, 3 runs (3 atoms, 15×15×15 k-mesh, spin-polarised, 1 step): 8 to 9 s each on 16 vCPUs (AMD EPYC), summing to 25 s."]}}